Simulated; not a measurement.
{"formula": "ScZrCuZn", "space_group": "F-43m", "property": "orbital make-up of the electronic states", "method": {"name": "r²SCAN, with Löwdin's projections of the states", "program": "our DFT code", "known_error": "In our tests on 61 crystals, our DFT code and VASP agreed within 0.05 eV on a centre and 1 point on a share nine times in ten, but another choice of orbitals often changes a share by 10 to 60% of itself, and typically moves a centre by 0.1 eV, or by 0.3 for an early metal's d and 0.7 for a metal's p."}, "notes": ["Our DFT code projects the states on free atoms' orbitals, made orthogonal by Löwdin's method, and our own script averages over energy, so counts and shares are approximate.", "A shell's centre is the mean energy of the middle 80% of its filled states, over all its element's atoms, and its marks are the means around their 10% and 90% points. Its count includes its share of the bonds, so a formally empty shell has one too.", "In our tests against measurement (in arXiv:1505.05245 and arXiv:2007.11150), r²SCAN put the d states of Zn and Cd 1.6 to 3.2 eV too high.", "Energies are from the Fermi level, and states are counted down to −12 eV, or −17 for Sc 3d, Zr 4d and Zn 3d. A shell may have gaps between its marks, so its centre is a mean and needn't be a level. Weight in a distant band can pull a mark far out, and the centre too.", "Densities of states are of both spins, and are converged to about 5%, except beside narrow peaks and in dips. Those at the Fermi level are averaged over about 0.1 eV, so beside a steep edge they take in its tail.", "The rest of the states lies in shells that aren't named, such as most elements' outer s, or in no orbital, as between the atoms. Most metals' empty p shells aren't projected on, so their neighbours' counts and shares take in part of that weight.", "The d shell of Sc is wide enough to take in part of the neighbours' states, so its weight in the filled states and at the Fermi level can be too high.", "The remaining notes are on the crystal's structure and ground state.", "r²SCAN can give a metal moments that are too large, or that the real one lacks, and can choose the wrong order."], "structure": {"cell": {"a": 6.579}, "sites": [["Sc", "4a", 0, 0, 0], ["Zr", "4b", 0.5, 0.5, 0.5], ["Cu", "4c", 0.25, 0.25, 0.25], ["Zn", "4d", 0.75, 0.75, 0.75]], "relaxed_in": "r²SCAN", "starting_structure": "a calculated one from the Alexandria database"}, "values": {"filled_shells": {"Sc 3d": {"electrons_per_atom": 2.0, "centre_eV": -1.67, "lower_mark_eV": -4.3, "upper_mark_eV": -0.2}, "Zr 4d": {"electrons_per_atom": 3.5, "centre_eV": -1.71, "lower_mark_eV": -4.3, "upper_mark_eV": -0.2}, "Cu 3d": {"electrons_per_atom": 9.7, "centre_eV": -3.17, "lower_mark_eV": -3.5, "upper_mark_eV": -2.5}, "Zn 3d": {"electrons_per_atom": 9.9, "centre_eV": -7.3, "lower_mark_eV": -7.3, "upper_mark_eV": -7.2}}, "states_at_the_fermi_level_per_eV_per_atom": 0.7, "mean_states_per_eV_per_atom_in_ranges_from_the_fermi_level": {"−1.5 to 0 eV": 0.75, "−0.3 to 0 eV": 0.97, "0 to 0.3 eV": 0.58, "0 to 1.5 eV": 0.69}, "shares_at_the_fermi_level_percent": {"Zr 4d": 38, "Sc 3d": 32, "Cu 3d": 5, "the rest": 24}, "states_at_the_fermi_level_per_eV_per_atom_of_its_element": {"Sc 3d": 0.9, "Zr 4d": 1.05, "Cu 3d": 0.15, "Zn 3d": 0.014}}, "ground_state": {"method": "r²SCAN", "program": "our DFT code", "energy_above_hull_meV_per_atom": 54, "magnetic_order": "ferromagnetic"}, "notes_on_the_results": {"notes": ["Within 1.5 eV of the Fermi level the density of states, per eV and atom and averaged over about 0.1 eV, is highest (1.17) at −0.30 eV. It stays above half of that from −1.63 to +0.13 eV, which reaches beyond those 1.5 eV. Within 1.5 eV of the Fermi level it is lowest (0.49) at +1.05 eV."]}, "run_times": {"this_property": ["Our DFT code, r²SCAN single point with density of states (4 atoms, 9×9×9 k-mesh, 17×17×17 k-mesh for the density of states, spin-polarised): 50 s on 4 vCPUs (AMD EPYC)."]}}